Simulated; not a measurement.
{"material": "amorphous SiO₂/largely crystalline HfO₂ with an oxide layer of Tm, at 10.9×10¹⁴ cations/cm²", "family": "thinner and thicker dipole layers between amorphous silica and largely crystalline hafnia", "design": {"dopant": "Tm", "codopant": null, "share": 50, "cations": 12}, "added_cations_1e14_per_cm2": {"Tm": 10.88}, "method": "Learned potentials made this structure. NEP89 quenched the two films, and PET-MAD relaxed them, and then, with every mass set to 25 u, melted the middle of the stack at 5000 K, held it at 3200 K for 4.5 ps, cooled it to 1400 K in 9 ps and then to 100 K, and relaxed it. r²SCAN in our DFT code at 500 eV (PAW, Γ point, dipole correction) then relaxed it for up to 12 steps, towards 0.12 eV/Å. Atoms tagged 0 stayed where the potentials put them, and those tagged 2 moved as one body. The undoped stacks' and crystalline oxides' values were calculated beforehand in our DFT code, with the same PAW files. A threshold shift is the vacuum step of a blank, which is the same stack with a layer of HfO₂, less this stack's. The learned potential is poor for open 4f shells, so it melted Lu in place of Tm, and only the DFT relaxation tells the two apart. There Tm is trivalent, with its 4f electrons held in the core, so their levels are left out of the gap. The blank's layer has as many cations as this one. What HSE06 adds to the blank is taken from a blank with eight. No cell was tested for whether bonds still join the silica to the hafnia.", "check_against_measurements": "At this dose the method failed its check. With La, Al and Y, mean shifts from the blank were 0.37 V off, where predicting no shift gives 0.29, though the three came out in the measured order. From the stack with no layer, which wasn't the check's zero, they were 0.20 V off. The measured values were interpolated or scaled from other doses, and the other elements and quantities are unchecked at this one. No measured shift was compared for Tm.", "limits": "There is no silicon channel, gate metal or fixed charge, and the layer was put at the interface by hand. The potentials have no explicit long-range electrostatics. PET-MAD's energies favour large dipoles more than r²SCAN's do, so it probably exaggerates differences between layers. The slab's free faces can set its gap. The melt's height is fixed by an assumed volume for each oxide, which the added thickness mostly repeats.", "note": "This is one small glass. Its step scatters from glass to glass by 0.6 to 1.2 V, depending on the layer, so only the mean of many is a prediction. A state's shares are as our DFT code divides it among the atoms, and another division would give other shares.", "caution": "Some of these results are doubtful; see the notes after them.", "zero_of_the_shifts": "The blank only adds HfO₂ to HfO₂, which should shift nothing, yet its vacuum step lies 0.41 ± 0.05 V from that of the stack with no layer, for an unknown cause. So the zero of these shifts is unsure by about that much, and those from the blank were mostly more negative than the measured ones. This layer's mean shift is negative from the blank and positive from the stack with no layer, so the calculation doesn't show which way it moves a threshold.", "threshold_shift_of_all_cells_V": {"mean": -0.392, "standard_error": 0.08, "cells": 128, "mean_from_the_stack_with_no_layer": 0.018}, "r2SCAN": {"vacuum_step_hafnia_less_silica_eV": -0.49, "slab_gap_eV": 3.682, "highest_filled_state_shares": {"Si": 0.0, "O": 0.96, "Hf": 0.04, "Tm": 0.0}, "lowest_empty_state_shares": {"Si": 0.0, "O": 0.48, "Hf": 0.45, "Tm": 0.06}, "threshold_shift_V": -1.272, "largest_force_left_eV_per_angstrom": 0.088, "dopants": {"Tm": {"effective_coordination_number": 5.18, "oxygen_bond_angstrom": 2.206, "share_of_its_oxygens_on_Si": 0.34, "share_of_its_oxygens_on_Hf": 0.55}}, "Si_O_Si_bridges": 42, "oxygens_on_one_Si": 12, "O_O_bonds": 0}, "structure_from_the_learned_potentials": {"cell_angstrom": [10.5, 10.5, 30.0], "elements": "Si O O Si O O O O O O O O O O Si O O O O Si O Si O Si O O O Si O O Si O Si Si O O O O O Si O O Si Si Si Si Si O O O O O O Si Si O O O Si Si Si Si O O O O O O Si Si O O O O Hf O O Hf Hf O O Hf O O O O O Hf Hf O O Hf Hf O O Hf O O O O O Hf O O O Hf Hf Hf O O Hf O O O Hf O O O O O O O O Hf O Hf Hf Hf Hf O O O O O O O O Hf Hf Hf Hf O O O Tm O Tm O Tm O Tm Tm O Tm O Tm O Tm O O O O O Tm O O O O Tm Tm Tm O O O", "tags": "100111110011010010000000101011011001100100010100000110010011110011111001221221222221111112221121211121212221121212221122112211212111221212221111111111111111111111111111111111", "positions_angstrom": [[5.31, 5.206, 9.743], [6.033, 1.217, 6.124], [3.886, 8.082, 8.44], [3.094, 4.846, 11.723], [2.56, 0.7, 11.849], [1.78, 5.776, 11.432], [9.95, 0.83, 9.566], [1.121, 8.61, 13.199], [4.447, 2.524, 7.851], [1.002, 2.716, 5.088], [2.503, 3.352, 12.15], [5.483, 1.844, 11.168], [8.086, 0.843, 7.81], [1.679, 7.656, 9.609], [3.244, 1.565, 8.38], [6.092, 9.52, 7.656], [6.607, 3.249, 13.093], [9.304, 9.105, 7.859], [6.905, 5.936, 5.853], [1.547, 9.244, 5.691], [5.449, 5.414, 8.103], [9.769, 4.477, 8.32], [0.288, 3.91, 7.22], [2.596, 6.413, 5.814], [8.039, 9.855, 10.162], [10.462, 9.365, 5.412], [8.185, 2.276, 11.282], [6.982, 0.121, 6.826], [6.317, 8.407, 16.252], [3.861, 4.685, 10.272], [2.14, 1.703, 5.702], [9.302, 9.294, 12.557], [10.338, 7.947, 12.508], [4.805, 9.402, 8.627], [7.857, 9.764, 5.758], [9.199, 3.299, 9.227], [3.683, 3.076, 15.458], [8.753, 5.523, 7.63], [1.642, 5.239, 5.216], [2.016, 2.057, 11.245], [5.622, 3.816, 5.952], [9.032, 7.354, 5.795], [8.516, 5.862, 6.066], [7.894, 9.49, 11.757], [4.952, 2.414, 6.3], [9.543, 2.202, 10.363], [9.152, 8.893, 6.224], [4.192, 6.049, 5.795], [2.104, 0.169, 5.15], [2.278, 7.878, 5.109], [9.487, 4.816, 5.205], [2.603, 2.118, 9.738], [7.129, 8.065, 11.69], [5.515, 5.344, 6.467], [2.284, 7.912, 8.192], [5.186, 9.325, 10.252], [2.138, 6.531, 7.369], [2.01, 1.713, 7.338], [8.874, 10.343, 8.861], [3.397, 1.475, 15.084], [0.818, 6.487, 10.326], [6.624, 2.924, 11.434], [3.814, 0.082, 8.218], [1.738, 9.137, 7.295], [0.156, 5.388, 9.365], [0.362, 2.379, 11.332], [6.443, 4.23, 10.436], [4.739, 8.426, 12.614], [5.566, 8.01, 11.277], [0.465, 4.179, 5.63], [3.65, 2.209, 5.353], [5.406, 6.682, 10.419], [7.229, 10.066, 24.846], [1.981, 3.055, 24.864], [8.49, 10.074, 19.867], [1.982, 10.06, 24.851], [4.425, 6.552, 24.912], [1.24, 8.388, 20.23], [5.854, 3.055, 23.372], [9.669, 3.059, 24.91], [7.229, 3.062, 24.84], [0.609, 10.06, 23.38], [9.67, 6.562, 24.903], [5.255, 6.528, 18.69], [9.768, 8.568, 19.63], [9.777, 1.232, 19.884], [0.754, 9.986, 21.343], [5.265, 1.276, 20.276], [9.987, 8.388, 17.389], [1.981, 6.562, 24.862], [4.425, 3.05, 24.907], [0.611, 3.061, 23.389], [5.392, 4.848, 20.162], [10.444, 4.768, 19.468], [9.994, 4.81, 23.094], [2.975, 3.062, 17.516], [2.017, 8.308, 22.9], [2.114, 4.846, 17.334], [7.032, 8.776, 19.186], [3.362, 1.309, 20.445], [7.266, 8.309, 22.895], [1.548, 4.801, 20.692], [9.992, 8.311, 23.088], [0.988, 6.629, 21.164], [2.02, 4.812, 22.907], [8.524, 8.31, 24.477], [3.273, 1.302, 24.485], [5.299, 8.277, 20.12], [3.34, 4.863, 19.849], [7.267, 4.818, 22.891], [1.461, 1.258, 20.702], [4.424, 10.052, 24.91], [5.654, 6.571, 21.186], [9.67, 10.06, 24.903], [8.52, 1.31, 24.474], [7.264, 1.311, 22.888], [6.879, 1.397, 16.24], [7.176, 4.314, 19.255], [9.993, 1.313, 23.09], [4.738, 1.303, 23.088], [3.282, 8.305, 19.59], [3.286, 1.014, 16.71], [4.743, 4.806, 23.097], [3.273, 8.302, 24.486], [5.641, 3.072, 21.157], [2.934, 9.791, 17.772], [8.521, 4.81, 24.477], [0.104, 1.229, 17.823], [5.855, 10.056, 23.377], [0.627, 3.072, 21.293], [4.892, 2.946, 18.395], [5.746, 10.019, 21.172], [2.017, 1.315, 22.9], [4.741, 8.304, 23.094], [8.983, 6.548, 17.192], [7.231, 6.561, 24.856], [4.776, 10.197, 18.604], [0.612, 6.561, 23.385], [5.86, 6.556, 23.382], [3.276, 4.803, 24.49], [6.912, 2.88, 17.659], [9.93, 4.58, 15.195], [0.858, 2.616, 16.5], [3.431, 8.452, 16.438], [6.608, 6.357, 17.016], [9.807, 6.628, 13.204], [10.402, 4.593, 17.265], [9.058, 2.857, 17.93], [3.269, 6.614, 17.679], [6.99, 10.491, 12.672], [8.809, 6.42, 14.88], [6.581, 10.096, 17.398], [8.897, 10.201, 17.858], [7.402, 1.49, 14.124], [0.778, 10.137, 16.665], [5.304, 4.571, 14.501], [1.922, 1.233, 14.45], [4.578, 0.231, 12.156], [10.232, 7.485, 10.96], [1.272, 7.732, 18.134], [9.517, 1.399, 14.322], [1.424, 10.375, 19.043], [6.65, 6.342, 14.616], [4.917, 7.785, 14.792], [1.56, 2.409, 18.861], [4.525, 6.037, 16.027], [4.612, 0.797, 14.265], [7.076, 1.18, 19.195], [0.328, 10.06, 14.474], [0.453, 2.911, 14.385], [9.045, 3.336, 20.081], [4.032, 5.306, 12.947], [6.709, 4.27, 16.328], [9.626, 8.45, 15.45]]}, "structure_after_r2SCAN": {"cell_angstrom": [10.5, 10.5, 30.0], "elements": "Si O O Si O O O O O O O O O O Si O O O O Si O Si O Si O O O Si O O Si O Si Si O O O O O Si O O Si Si Si Si Si O O O O O O Si Si O O O Si Si Si Si O O O O O O Si Si O O O O Hf O O Hf Hf O O Hf O O O O O Hf Hf O O Hf Hf O O Hf O O O O O Hf O O O Hf Hf Hf O O Hf O O O Hf O O O O O O O O Hf O Hf Hf Hf Hf O O O O O O O O Hf Hf Hf Hf O O O Tm O Tm O Tm O Tm Tm O Tm O Tm O Tm O O O O O Tm O O O O Tm Tm Tm O O O", "tags": "100111110011010010000000101011011001100100010100000110010011110011111001221221222221111112221121211121212221121212221122112211212111221212221111111111111111111111111111111111", "positions_angstrom": [[5.227, 5.159, 9.705], [6.033, 1.217, 6.124], [3.886, 8.082, 8.44], [2.939, 4.882, 11.652], [2.452, 0.647, 11.668], [1.598, 5.755, 11.411], [9.909, 0.799, 9.598], [0.939, 8.366, 13.076], [4.447, 2.524, 7.851], [1.002, 2.716, 5.088], [2.479, 3.339, 12.081], [5.384, 1.674, 10.883], [8.086, 0.843, 7.81], [1.723, 7.644, 9.628], [3.244, 1.565, 8.38], [6.092, 9.52, 7.656], [6.298, 3.081, 12.899], [9.304, 9.105, 7.859], [6.905, 5.936, 5.853], [1.547, 9.244, 5.691], [5.449, 5.414, 8.103], [9.769, 4.477, 8.32], [0.288, 3.91, 7.22], [2.596, 6.413, 5.814], [7.945, 9.821, 10.104], [10.462, 9.365, 5.412], [8.074, 2.226, 11.203], [6.982, 0.121, 6.826], [5.813, 8.023, 15.993], [3.743, 4.733, 10.227], [2.14, 1.703, 5.702], [9.184, 9.217, 12.434], [10.141, 7.795, 12.339], [4.805, 9.402, 8.627], [7.857, 9.764, 5.758], [9.187, 3.296, 9.215], [3.159, 2.9, 15.23], [8.753, 5.523, 7.63], [1.642, 5.239, 5.216], [1.95, 2.059, 11.174], [5.622, 3.816, 5.952], [9.032, 7.354, 5.795], [8.516, 5.862, 6.066], [7.764, 9.45, 11.682], [4.952, 2.414, 6.3], [9.468, 2.185, 10.347], [9.152, 8.893, 6.224], [4.192, 6.049, 5.795], [2.104, 0.169, 5.15], [2.278, 7.878, 5.109], [9.487, 4.816, 5.205], [2.534, 2.19, 9.677], [7.04, 8.003, 11.686], [5.515, 5.344, 6.467], [2.284, 7.912, 8.192], [5.2, 9.283, 10.221], [2.138, 6.531, 7.369], [2.01, 1.713, 7.338], [8.845, 10.325, 8.858], [2.98, 1.294, 14.861], [0.752, 6.512, 10.252], [6.468, 2.776, 11.267], [3.814, 0.082, 8.218], [1.738, 9.137, 7.295], [0.18, 5.382, 9.3], [0.281, 2.389, 11.344], [6.318, 4.12, 10.334], [4.557, 8.355, 12.465], [5.496, 7.941, 11.222], [0.465, 4.179, 5.63], [3.65, 2.209, 5.353], [5.389, 6.613, 10.384], [6.48, 9.744, 24.458], [1.232, 2.733, 24.475], [8.097, 9.742, 19.507], [1.233, 9.738, 24.463], [3.676, 6.23, 24.524], [0.679, 8.089, 19.889], [5.105, 2.733, 22.984], [8.92, 2.737, 24.521], [6.48, 2.741, 24.452], [-0.14, 9.739, 22.992], [8.922, 6.24, 24.515], [4.735, 6.25, 18.38], [9.239, 8.155, 19.195], [9.244, 0.978, 19.481], [-0.076, 9.677, 20.938], [4.662, 0.943, 19.912], [9.516, 8.107, 17.008], [1.232, 6.24, 24.474], [3.676, 2.728, 24.519], [-0.138, 2.74, 23.0], [4.801, 4.522, 19.794], [9.849, 4.482, 19.116], [9.245, 4.488, 22.706], [2.405, 2.855, 17.267], [1.268, 7.986, 22.512], [1.521, 4.613, 16.988], [6.524, 8.533, 18.956], [2.745, 1.013, 20.073], [6.517, 7.988, 22.507], [0.947, 4.491, 20.315], [9.243, 7.989, 22.7], [0.38, 6.311, 20.776], [1.272, 4.491, 22.519], [7.775, 7.988, 24.089], [2.524, 0.981, 24.097], [4.739, 7.966, 19.797], [2.735, 4.527, 19.408], [6.518, 4.496, 22.503], [0.842, 0.942, 20.358], [3.675, 9.731, 24.522], [4.972, 6.238, 20.848], [8.921, 9.738, 24.515], [7.771, 0.988, 24.086], [6.515, 0.989, 22.5], [6.437, 1.057, 16.026], [6.616, 4.056, 18.917], [9.244, 0.992, 22.702], [3.989, 0.982, 22.7], [2.724, 8.001, 19.268], [2.79, 0.779, 16.446], [3.994, 4.484, 22.709], [2.524, 7.98, 24.097], [4.987, 2.765, 20.797], [2.386, 9.499, 17.43], [7.772, 4.488, 24.089], [-0.425, 0.997, 17.465], [5.106, 9.734, 22.989], [-0.012, 2.774, 20.92], [4.362, 2.675, 18.093], [4.982, 9.701, 20.848], [1.268, 0.993, 22.512], [3.992, 7.982, 22.706], [8.507, 6.272, 16.775], [6.482, 6.24, 24.468], [4.244, 9.89, 18.264], [-0.137, 6.239, 22.997], [5.111, 6.234, 22.994], [2.527, 4.482, 24.102], [6.374, 2.537, 17.4], [9.412, 4.327, 14.813], [0.372, 2.393, 16.189], [2.942, 8.157, 16.116], [6.151, 6.012, 16.75], [9.527, 6.438, 12.868], [9.829, 4.342, 16.912], [8.522, 2.584, 17.576], [2.748, 6.325, 17.38], [6.822, 10.434, 12.565], [8.351, 6.206, 14.471], [6.069, 9.733, 17.107], [8.41, 9.893, 17.5], [7.141, 1.418, 14.041], [0.337, 9.892, 16.367], [4.888, 4.236, 14.32], [1.554, 1.038, 14.144], [4.447, 0.132, 12.023], [10.109, 7.526, 10.741], [0.788, 7.477, 17.762], [9.214, 1.216, 14.116], [0.88, 10.058, 18.736], [6.191, 6.009, 14.364], [4.392, 7.364, 14.481], [0.98, 2.137, 18.544], [4.073, 5.661, 15.816], [4.276, 0.733, 14.086], [6.552, 0.891, 18.923], [0.015, 9.886, 14.216], [0.116, 2.754, 14.055], [8.465, 3.051, 19.746], [3.788, 5.453, 12.893], [6.266, 3.893, 16.008], [9.216, 8.211, 15.072]]}, "notes_on_the_results": {"known_limit": "Where our DFT code holds a lanthanide's 4f shell in the core, it uses pslibrary's PAW files with an added f projector. That projector was set by agreement with VASP, so a repeat in VASP isn't wholly independent. "}, "run_times": ["melt and quench of 2 cells with the learned potential PET-MAD, 64 runs (174 atoms): 3,238 to 5,021 s each on 4 vCPUs (AMD EPYC).", "r²SCAN relaxation in our DFT code, 128 runs (174 atoms): 156 to 1,093 s each on 16 vCPUs (AMD EPYC, Intel Xeon).", "HSE06 single point in our DFT code, 4 runs (174 atoms): 609 to 1,750 s each on 16 vCPUs (AMD EPYC, Intel Xeon)."]}